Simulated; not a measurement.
{"formula": "CaTe3O8", "space_group": "C2/c", "property": "point defect", "of": {"defect": "Te vacancy", "site": ["Te", "8f", 0.2161, 0.0881, 0.858]}, "method": {"name": "DD-RSH-CAM supercell at one k-point, with the atoms held where r²SCAN left them after a search in PBEsol, and corrected for its size", "program": "VASP 6.6.1, with our DFT code for the band gap and the permittivities, and pydefect 0.10.1 for the correction", "known_error": "Seven anion vacancies' levels were 0.2 eV from measured ones on average."}, "notes": ["Only the nearest neighbours are listed, so longer bonds may be left out.", "In our tests on nine oxides of Zn, Cd or main-group metals, DD-RSH-CAM's gap was always wider than the measured one, by 0.7 eV on average. So this gap may be too wide, and levels may lie nearer one edge or both than is given.", "The remaining notes are on the crystal's structure and ground state.", "The gap in r²SCAN is typically 20 to 30% too narrow, by our tests."], "caution": "Some of these results are doubtful; see the notes after them.", "values": {"host_band_gap_eV": 4.66, "stable_charges": null, "transition_levels": [{"charges": "+4/+1", "above_valence_band_eV": null, "below_conduction_band_eV": null}, {"charges": "+1/0", "above_valence_band_eV": null, "below_conduction_band_eV": null}, {"charges": "0/-2", "above_valence_band_eV": null, "below_conduction_band_eV": null}, {"charges": "-2/-4", "above_valence_band_eV": 2.34, "below_conduction_band_eV": 2.32}]}, "structure": {"cell": {"a": 12.58, "b": 5.693, "c": 10.031, "beta": 115.74}, "sites": [["Ca", "4e", 0, 0.4382, 0.25], ["Te", "4a", 0, 0, 0], ["Te", "8f", 0.2161, 0.0881, 0.858], ["O", "8f", 0.0804, 0.2181, 0.6619], ["O", "8f", 0.0989, 0.2415, 0.118], ["O", "8f", 0.1047, 0.0917, 0.4078], ["O", "8f", 0.1842, 0.3954, 0.9104]], "relaxed_in": "r²SCAN", "starting_structure": "a measured one from the Crystallography Open Database"}, "ground_state": {"method": "r²SCAN", "program": "our DFT code", "energy_above_hull_meV_per_atom": 0, "magnetic_order": "none"}, "notes_on_the_results": {"notes": ["Charges from +4 to −4 were calculated, in a supercell of 72 atoms whose images lie 10.0 Å apart. There, at one mean-value k-point, away from Γ, VASP relaxed 28 defect structures with PBEsol, and then, with r²SCAN, the best at each charge that the defect held. A relaxation stops, often at its first step in the second functional, once it is predicted to gain under 4 meV more in the first or 8 meV in the second, and that gain is counted. One that runs out of steps may have up to 50 meV left. The size correction (after Kumagai and Oba) uses a static permittivity of 12 to 32 by axis. Of two sites it is on the one that is lowest at a charge of 0, by 0.29 eV in PBEsol. Its other charges were started only there, and on another site its levels may differ.", "VASP then ran DD-RSH-CAM on eight of the defect's structures and on the perfect cell, with the atoms held. Those are the states that were stable in r²SCAN or might become so, and the hybrid hasn't tested any other charge. The valence-band top is the perfect cell's highest level, moved by r²SCAN's step from its k-point to the true top, and the gap of 4.7 eV is DD-RSH-CAM's by our DFT code. These values leave out spin–orbit coupling, which narrows the ground state's gap by 0.04 eV. DD-RSH-CAM's share of exact exchange falls from 100% at short range to 22% at long range, which is the inverse of the crystal's electronic permittivity, and is half way between at 0.3 Å.", "As the Fermi level rises through the gap, the defect's charge seems to go from +4 to +1, then 0, then −2, then −4. (+4/+1) isn't settled, and came out 1.19 eV above the valence-band top and 3.48 eV below the conduction-band bottom. It takes more than one electron at once (negative U), and there the charge +3 lies 0.27 eV higher and +2 lies 0.73 eV higher. (+1/0) isn't settled, and came out 1.50 eV above the valence-band top and 3.16 eV below the conduction-band bottom. (0/−2) isn't settled: at a charge of −1, its hole might trap itself in so polar a crystal, and no distortion that would trap it was calculated. Whatever that state's energy, the charges 0 and −2 cross 2.27 eV above the valence-band top and 2.40 eV below the conduction-band bottom. The charge of 0 may not be stable at all, since the state at a charge of −1 may lie lower. (−2/−4) lies 2.34 eV above the valence-band top and 2.32 eV below the conduction-band bottom. It takes more than one electron at once, but there the charge −3 lies 0.10 eV higher, so near that a negative U isn't shown.", "Counting from the valence-band top, the study from r²SCAN's energies, in HSE06's gap of 3.7 eV, has (+4/0) at 0.61 eV; (0/−2) unsettled at 1.45 eV; (−2/−3) at 1.81 eV; (−3/−4) at 1.82 eV. That puts (+4/0) 3.09 eV, (−2/−3) 1.89 eV and (−3/−4) 1.87 eV below HSE06's conduction-band bottom.", "At a charge of 0, one O atom nearby moves 1.8 Å, into the empty site, and then has 2 O at 1.44 to 1.47 Å. At a charge of +1, with one unpaired electron and 71% of the atoms' spin on one O, one O atom nearby moves 1.6 Å, and then has 1 O at 1.34 Å, while one other O atom moves 0.9 Å, and 4 atoms have between them formed 2 O–O bonds of 1.34 to 1.45 Å. At a charge of −2, its 4 nearest O (at first 1.92 to 2.11 Å away) move by up to 0.4 Å outwards. At a charge of −4, its 4 nearest O (at first 1.92 to 2.11 Å away) move by up to 0.4 Å outwards. At a charge of +4, one O atom nearby moves 1.9 Å, and then has 1 O at 1.43 Å, while one other O atom moves 1.7 Å, and 6 atoms have between them formed 2 O–O bonds of 1.43 Å and 2 O–Te bonds of 2.00 to 2.21 Å.", "At a charge of +3, DD-RSH-CAM leaves a force of 3.7 eV/Å, net of any in the perfect cell, on an atom of a localised state that misses being stable by 0.27 eV, so that state might gain up to some tenths of an eV by relaxing.", "At a charge of +4 at least one starting structure didn't settle, or rearranged the whole cell, and is left out.", "The remaining notes are on the crystal's structure and ground state.", "An estimate puts this formula's other structure higher. It rests on a stored DFT result in our DFT code's r²SCAN+rVV10, shifted by a fit to the scale of our DFT code's r²SCAN. Only the shift depends on a structure that a learned potential relaxed."]}, "run_times": {"this_property": ["Our DFT code, r²SCAN DFPT permittivity and Born charges with their ground state (24 atoms, 30 k-points, further k-points of its own for the field's response): 4 s on one H100 GPU.", "Our DFT code, RPA@r²SCAN dielectric matrix at one q-point with its ground state (24 atoms, 3 k-points, 1,350 empty bands, 150 eV screening cutoff): 39 s on 16 vCPUs (AMD EPYC).", "Our DFT code, DD-RSH-CAM single point (24 atoms, 30 k-points): 1.8 min on 16 vCPUs (AMD EPYC).", "Our DFT code, DD-RSH-CAM's screened stand-in single point with band energies (24 atoms, 30 k-points, bands at 7 k-points): 3.3 min on 16 vCPUs (AMD EPYC).", "Our DFT code, r²SCAN single point (24 atoms, 30 k-points): 16 s on 4 vCPUs (Intel Xeon).", "Our DFT code, HSE06 single point with band energies (24 atoms, 30 k-points, bands at 7 k-points): 4.0 min on 16 vCPUs (AMD EPYC).", "Our DFT code, r²SCAN single point with band energies (24 atoms, 60 k-points, bands at 4 k-points): 22 s on 4 vCPUs (AMD EPYC).", "Our DFT code, r²SCAN DFPT Γ-point phonons, permittivity and Born charges with their ground state (24 atoms, 30 k-points, further k-points of its own for the field's response): 2.4 min on 4 vCPUs (Intel Xeon 6975P-C).", "pydefect, finite-size charge corrections, 39 runs: 2 to 3 s each on 4 vCPUs, summing to 91 s.", "Its runs, timed or not, include those on the perfect crystal, and the semilocal search for the defect's structures."]}}